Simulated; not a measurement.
{"formula": "K2MgNiF6", "space_group": "P4/mmm", "property": "effective masses", "method": {"name": "r²SCAN+U without spin–orbit coupling or phonons, as the bare bands' conductivity masses, averaged over each edge's carriers at 300 K", "program": "The DFT code and BoltzTraP2 26.3.1"}, "notes": ["A carrier's mass is the harmonic mean over directions.", "The distance to the next band is the least at one k-point, among the states within 0.1 eV of the edge.", "The moments are held in their order, which a real crystal may have lost at 300 K. Another order, even of nearly the same energy, can halve or double a heavy mass.", "Values are capped at 50 mₑ. A heavier mass is only rough, and the interpolation's noise can make it far too light.", "These masses can depend strongly on the U, and with the same U two codes differed by a quarter in one of our tests. Real carriers in such a crystal may hop as small polarons, which are left out.", "The remaining notes are on the crystal's structure and ground state.", "In our tests on five chlorides and bromides, the gap in r²SCAN with a U was up to 1.5 eV too narrow. We have tested no fluoride, whose gap may be several eV too narrow.", "r²SCAN+U can choose the wrong magnetic order, or give one to a crystal that really has none."], "caution": "Some of these results are doubtful; see the notes after them.", "values": {"electron_mass_mₑ": 4.4, "electron_masses_by_direction_mₑ": {"in the ab plane": 2.9, "along c": "over 50"}, "electron_density_of_states_mass_mₑ": 6.1, "effective_density_of_conduction_states_at_300_K_per_cm3": 3.8e+20, "distance_to_the_next_conduction_band_of_its_spin_eV": 0.16, "hole_mass_mₑ": 17, "hole_masses_by_direction_mₑ": {"in the ab plane": 12, "along c": "over 50"}, "hole_density_of_states_mass_mₑ": 20, "effective_density_of_valence_states_at_300_K_per_cm3": 2.2e+21, "distance_to_the_next_valence_band_of_its_spin_eV": 0.0}, "structure": {"cell": {"a": 4.001, "c": 7.988}, "sites": [["K", "2g", 0, 0, 0.2521], ["Mg", "1c", 0.5, 0.5, 0], ["Ni", "1d", 0.5, 0.5, 0.5], ["F", "2e", 0, 0.5, 0.5], ["F", "2f", 0, 0.5, 0], ["F", "2h", 0.5, 0.5, 0.2485]], "relaxed_in": "r²SCAN+U (U = 2.4 eV on Ni)", "starting_structure": "a calculated one, made by putting other elements into a structure from the Materials Project or the Crystallography Open Database and relaxing it with the learned potential PET-OMat"}, "ground_state": {"method": "r²SCAN+U", "program": "dft", "energy_above_hull_meV_per_atom": 1, "magnetic_order": "antiferromagnetic"}, "notes_on_the_results": {"notes": ["Electrons: 2.94 mₑ in the ab plane and over 15000 along c, with a harmonic mean of 4.40. Their density-of-states mass, with all bands and valleys, is 6.07 mₑ. At the edge's own wavevector, the next band of its spin lies 0.30 eV higher. Among the states within 0.1 eV of the edge, that vertical distance falls to about 0.16 eV.", "Holes: 11.6 mₑ in the ab plane and 120 along c, with a harmonic mean of 16.6. Their density-of-states mass, with all bands and valleys, is 19.6 mₑ. At the edge's own wavevector, the next band of its spin lies 0.05 eV lower. Among the states within 0.1 eV of the edge, that vertical distance falls to zero.", "The magnetic cell is twice as large as the crystal's primitive cell. That folds the bands, so the next band can be the same one, brought from another wavevector."], "on_the_method": {"known_error": "We have no test on magnets or on bands as narrow as its electrons' and holes', whose masses depend strongly on the functional and the U, and whose real carriers often hop as small polarons."}}, "run_times": {"this_property": ["r²SCAN+U single point with band energies, 5 runs (20 atoms, 147 k-points, spin-polarised): from 11 s (bands at 1 k-point) to 96 s (bands at 320 k-points) on 16 vCPUs, summing to 3.9 min.", "BoltzTraP2, band interpolation and Boltzmann transport (20 atoms, 14 bands, 146 irreducible k-points): 6 s on 4 vCPUs (AMD EPYC).", "Together these used 62 vCPU-minutes."]}}